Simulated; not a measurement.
{"formula": "LiYMo2O8", "space_group": "I-4", "property": "relaxed structure and formation energy", "method": {"name": "r²SCAN", "program": "dft", "known_error": "On oxides and halides in our tests, it missed measured formation enthalpies by 0.07 eV per atom and volumes by 1% on average. Its competing phases and elements may have used any of our builds. Put on one zero, their energies agreed within 0.13 meV per atom in nine of ten, but about one magnetic run in fifty ended in another state."}, "notes": ["A learned potential took the relaxation's first steps, and DFT finished it. No distortion of lower symmetry was looked for, except any that an order of spins or orbitals brings, so the crystal may be unstable against one.", "The hull is built from a list of measured and predicted phases of these elements, in the same method. Most of those were relaxed by a learned potential and then loosely by DFT, which in a few left the potential's cell as it was.", "In our tests the cohesive energies of 22 transition metals missed by 0.4 eV per atom on average, and a compound carries its elements' errors in proportion.", "A label such as Mo1 counts that element's sites, in the structure's order.", "The formation energy is relative to bcc Li, hcp Y (ferromagnetic in r²SCAN, unlike the real metal; the moments lower that metal by about 40 meV per Y atom), bcc Mo and O₂ molecules.", "The relaxed crystal is itself among the listed phases, one from the Materials Project.", "In a wide-gap oxide of Ti, V, Nb, Ta, Mo or W, the gap in r²SCAN is typically 0 to 15% below the measured edge of absorption, by our tests."], "structure": {"cell": {"a": 5.134, "c": 11.064}, "sites": [["Li", "2a", 0, 0, 0], ["Y", "2c", 0, 0.5, 0.25], ["Mo", "2b", 0, 0, 0.5], ["Mo", "2d", 0, 0.5, 0.75], ["O", "8g", 0.1544, 0.244, 0.4113], ["O", "8g", 0.1597, 0.7475, 0.8346]], "relaxed_in": "r²SCAN", "before_relaxation": {"source": "a calculated one from the Materials Project", "space_group": "I-4", "cell": {"a": 5.204, "c": 11.242}, "sites": [["Li", "2a", 0, 0, 0], ["Y", "2c", 0, 0.5, 0.25], ["Mo", "2b", 0, 0, 0.5], ["Mo", "2d", 0, 0.5, 0.75], ["O", "8g", 0.1532, 0.2468, 0.4113], ["O", "8g", 0.1602, 0.7497, 0.8344]]}}, "values": {"formation_energy_eV_per_atom": -2.607, "energy_above_hull_meV_per_atom": 4, "cohesive_energy_eV_per_atom": 5.91, "band_gap_eV": 3.56, "gap_is_direct": true, "least_direct_gap_eV": 3.56, "density_g_per_cm3": 4.73, "volume_Å3_per_atom": 12.15, "magnetic_order": "none", "dimensions_of_bonding": 3, "is_polar": false, "nearest_neighbours_Å": {"Mo–O": 1.78, "Y–O": 2.35, "Li–O": 2.39}, "neighbours": {"Li": "8 O (4 at 2.39 and 4 at 2.42 Å) [LiO₈ triangular dodecahedron]", "Y": "8 O (4 at 2.35 and 4 at 2.37 Å) [YO₈ triangular dodecahedron]", "Mo1": "4 O at 1.78 Å [MoO₄ tetrahedron]", "Mo2": "4 O at 1.78 Å [MoO₄ tetrahedron, angles 106 to 116°]", "O1": "1 Mo at 1.78 Å, 1 Y at 2.35 Å and 1 Li at 2.42 Å", "O2": "1 Mo at 1.78 Å, 1 Y at 2.37 Å and 1 Li at 2.39 Å"}, "shortest_distances_of_other_pairs_Å": {"Li–Mo": 3.63, "Y–Mo": 3.63, "Li–Y": 3.77, "Mo–Mo": 3.77}, "lowest_mixture_of_other_formulas": [{"formula": "Y2Mo3O12", "space_group": "C2/c", "share_of_atoms": 0.708, "formation_energy_eV_per_atom": -2.729, "structure_is_by_analogy": true}, {"formula": "Li2MoO4", "space_group": "R-3", "share_of_atoms": 0.292, "formation_energy_eV_per_atom": -2.323, "structure_is_from": "the Materials Project"}], "energy_above_that_mixture_meV_per_atom": 4}, "measured": ["Measured on LiY(MoO4)2 (scheelite, I41/a): density 4.67 g/cm³ (single crystal).", "Measured on LiYMo2O8 (P-1): volume 13.00 Å³/atom (diffraction)."], "notes_on_the_results": {"notes": ["Through its 8 O, Li shares edges with 4 Y, and corners with 8 Mo. Through its 8 O, Y shares edges with 4 Li, and corners with 8 Mo. Through its 4 O, each Mo shares corners with 4 Li and 4 Y.", "Another structure of this formula, a measured one (COD 1008103) in space group P-1, lies 3 meV per atom above the crystal, which counts as a tie, and its volume is about 7% larger.", "No moments survive from a start with parallel spins.", "The band gap is direct, at Γ."]}, "run_times": {"relaxation_and_ground_state": ["The learned potential PET-MAD, first guess at the structure, which DFT may not use (12 atoms): 10 s on 4 vCPUs (AMD EPYC).", "r²SCAN single point, 2 runs (12 atoms): 9 s (256 k-points) and 10 s (75 k-points, spin-polarised) on 4 vCPUs (Intel Xeon 6975P-C).", "r²SCAN relaxation (12 atoms, 75 k-points, 6 steps): 13 s on 4 vCPUs (Intel Xeon 6975P-C).", "r²SCAN single point with band energies, 2 runs (12 atoms, 75 k-points): 5 s (bands at 3 k-points) and 26 s (bands at 80 k-points) on 4 vCPUs.", "Together these used 4.9 vCPU-minutes."]}}